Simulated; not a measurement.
{"formula": "AgAsF6", "space_group": "R-3", "property": "Seebeck coefficient against doping and temperature", "of": {"carriers": "electrons"}, "method": {"name": "Boltzmann equation at a constant relaxation time, on r²SCAN's bands with spin–orbit coupling", "program": "The DFT code and BoltzTraP2 26.3.1", "known_error": "In our only tests with gaps over 1 eV in r²SCAN, on three oxides and TiCoSb, whose gaps reach 2.2 eV, it fell short of all 14 measured coefficients, typically by a third."}, "notes": ["BoltzTraP2 interpolated the bands from 91 k-points that symmetry leaves distinct, and misses further points near the edges by about 1 meV.", "Each mass is that of one parabolic band with as many electrons and the same conductivity or Seebeck coefficient.", "The values without an axis are for grains of all orientations side by side.", "While one sign of carrier conducts, the coefficient depends on how the relaxation time changes with energy, and not on its length. The second set of values has scattering in proportion to the density of states, which in doped crystals missed measurements by more, nearly always falling short, and sometimes had the wrong sign.", "The highest power factor is sought among the dopings of 10¹⁷ to 10²¹ per cm³ that give the coefficient the carriers' own sign, and leave the Fermi level within 0.5 eV of the gap.", "Doping only moves the Fermi level in the static crystal's bands, which is crude at 10²¹ per cm³. Phonon drag and polarons are left out, and whether the crystal can be so doped or so heated isn't calculated.", "The remaining notes are on the crystal's structure and ground state.", "r²SCAN puts Cu's and Ag's filled d levels too high, so such a compound's gap is typically 1 to 2 eV too narrow, and can close."], "caution": "Some of these results are doubtful; see the notes after them.", "structure": {"cell": {"a": 5.17, "c": 14.512}, "sites": [["Ag", "3a", 0, 0, 0], ["As", "3b", 0, 0, 0.5], ["F", "18f", 0.0377, 0.292, 0.4306]], "relaxed_in": "r²SCAN", "starting_structure": "a calculated one from the Alexandria database"}, "values": {"net_doping_per_cm3": [1e+18, 1e+19, 1e+20, 1e+21], "seebeck_coefficient_microvolt_per_K": {"300 K": [-434, -241, -84, null], "600 K": [-524, -328, -147, null], "900 K": [-577, -380, -192, null]}, "seebeck_coefficient_with_scattering_by_density_of_states_microvolt_per_K": {"300 K": [-385, -197, -57, null], "600 K": [-476, -281, -109, null], "900 K": [-528, -331, -148, null]}, "seebeck_coefficient_by_axis_microvolt_per_K": {"a": {"300 K": [-434, -241, -84, null], "600 K": [-524, -328, -147, null], "900 K": [-577, -380, -192, null]}, "c": {"300 K": [-434, -241, -84, null], "600 K": [-524, -328, -147, null], "900 K": [-578, -380, -192, null]}}, "conductivity_over_relaxation_time_1e18_per_ohm_m_s": {"300 K": [0.044, 0.44, 4.3, null], "600 K": [0.043, 0.43, 4.2, null], "900 K": [0.042, 0.42, 4.1, null]}, "conductivity_over_relaxation_time_by_axis_1e18_per_ohm_m_s": {"a": {"300 K": [0.043, 0.43, 4.2, null], "600 K": [0.042, 0.42, 4.1, null], "900 K": [0.041, 0.41, 4.0, null]}, "c": {"300 K": [0.046, 0.46, 4.5, null], "600 K": [0.046, 0.45, 4.5, null], "900 K": [0.044, 0.44, 4.4, null]}}, "fermi_level_above_the_conduction_band_bottom_eV": {"300 K": [-0.06, 0.0, 0.12, null], "600 K": [-0.19, -0.06, 0.1, null], "900 K": [-0.33, -0.15, 0.07, null]}, "conductivity_mass_in_electron_masses": {"300 K": [0.64, 0.64, 0.66, null], "600 K": [0.65, 0.65, 0.67, null], "900 K": [0.67, 0.67, 0.68, null]}, "seebeck_mass_in_electron_masses": {"300 K": [0.63, 0.63, 0.64, null], "600 K": [0.63, 0.63, 0.64, null], "900 K": [0.64, 0.64, 0.64, null]}, "highest_power_factor_over_relaxation_time_1e10_W_per_m_K2_s": {"300 K": 3.3, "600 K": 9.2, "900 K": 17}, "doping_at_that_power_factor_per_cm3": {"300 K": 4e+19, "600 K": 1e+20, "900 K": 2e+20}, "seebeck_coefficient_at_that_power_factor_microvolt_per_K": {"300 K": -130, "600 K": -132, "900 K": -135}, "gap_of_these_bands_eV": 2.8}, "ground_state": {"method": "r²SCAN", "program": "dft", "energy_above_hull_meV_per_atom": 0, "magnetic_order": "none"}, "notes_on_the_results": {"notes": ["The bands have a gap of 2.80 eV, against a gap of 2.90 eV without spin–orbit coupling.", "Within 0.3 eV of their bottom, the conduction bands have minima at Γ (one valley).", "A null Seebeck coefficient at one doping is where the Fermi level would lie over 0.5 eV beyond the gap, which wasn't calculated."]}, "run_times": {"this_property": ["r²SCAN+SOC single point with band energies, 2 runs (8 atoms, 98 k-points): 7 s (bands at 60 k-points) and 9 s (bands at 56 k-points) on 16 vCPUs (AMD EPYC).", "r²SCAN+SOC single point with band energies (8 atoms, 98 k-points, bands at 3 k-points): 12 s on 4 vCPUs (Intel Xeon).", "BoltzTraP2, band interpolation and Boltzmann transport (8 atoms, 6 bands, 91 irreducible k-points): 7 s on 4 vCPUs (Intel Xeon).", "BoltzTraP2, band interpolation and search for valleys (8 atoms, 6 bands, 91 irreducible k-points): 3 s on 4 vCPUs (Intel Xeon).", "Together these used 5.7 vCPU-minutes."]}}